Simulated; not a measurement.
{"material": "Cr(110) on HfO₂(100) (polar orthorhombic hafnia structure)", "family": "metal films on oxides and halides", "design": {"metal": "Cr(110)", "substrate": "o-HfO2(100)"}, "interface": "Cr(110) on HfO₂(100) (polar orthorhombic hafnia structure)", "metal_structure": "bcc", "model": "A clean film on a clean face, at 0 K. It is strained to a common cell with at least six of its atoms to a layer, and never to a smaller one or a multiple of that, even where the two lattices match, so it usually meets the face at many different sites. The work of adhesion is the work to part them, or twice the metal's surface energy if that is less. The contact angle follows from it by the Young–Dupré equation.", "method": "r²SCAN+rVV10 with PAW at 450 eV, in our DFT code. The learned potential PET-MAD searched for the face's reconstruction and the film's placing, and DFT relaxed the lowest that it found, with the ceramic's lower half held and the film's outer layers rigid. There is no dipole correction. Each material's crystal and surface energy, and an insulator's band edges, were calculated once beforehand, and aren't among this design's timed runs.", "check_against_measurements": {"summary": "The work of adhesion was compared with published wetting, mostly read at second hand (Harding 1970, Ogino 1973, Li 1992, Gladkikh 2015, and others). Nearly all is of liquid drops, whose works were divided by 0.78, the median ratio of the liquids' measured tensions to the calculated surface energies. On 46 pairs, changes were 0.73 J/m² off, against 0.84 for predicting none, but changes of substrate alone were no better than predicting none, and Fe, Co and Ni on silica came out about 1 J/m² too low. So the least change is supported only for a change of metal. A single contact angle, fitted to all pairs, does better, at 0.60. Pairs that reacted in the laboratory were left out, though some are allowed here, such as Ti on MgO. The angle was not scored, and the height and the barrier are unchecked. Three pairs that were found later, on Y₂O₃ and BaTiO₃, were missed by 0.4 to 0.6 J/m², and leave those figures nearly as they are. Only 16 of the listed crystals were compared, so the rest are unchecked, as are films of Sb, Bi and compounds.", "properties": {"work of adhesion": {"bar": "missed, with an error in a change of 0.73 J/m² where at most 0.45 was allowed, and 73% of signs right where 80% were needed", "least_change_taken_as_resolved": "0.8 J/m²"}}, "failed": {"a work of adhesion's change between two substrates": "an error in a change of 0.68 J/m², against a bar of 0.45 and 0.60 for predicting no change"}}, "warnings": ["This method makes chromium far too magnetic, with 2.4 to 2.8 μB inside test films and a lattice constant of 2.945 Å in our DFT code, and 2.7 μB and 2.950 Å for the crystal in VASP, against a measured 0.62 μB and 2.884 Å (as quoted by Harris-Lee et al. 2021, arXiv:2103.02532). Held nonmagnetic, in cells of other strains, its surface energy was a quarter higher, and its work to part about 0.1 J/m² higher on three oxides and 1.0 higher on one nitride. So its values needn't be real chromium's.", "The pair was screened for reactions by a potential with no spin, which can miss this metal's."], "work_of_adhesion_J_per_m2": 2.25, "work_to_part_J_per_m2": 2.25, "work_to_part_before_sides_relax_J_per_m2": 2.91, "work_to_part_by_PET_MAD_J_per_m2": 2.24, "given_back_as_sides_relax_J_per_m2": {"film": 0.14, "ceramic": 0.51}, "contact_angle_degrees": 106, "metal_surface_energy_J_per_m2": 3.13, "ceramic_surface_energy_mean_of_both_faces_J_per_m2": 1.98, "first_layer_above_highest_ceramic_atom_angstrom": 1.54, "first_layer_to_nearest_ceramic_atom": {"Cr–O": {"least_angstrom": 1.93, "mean_angstrom": 2.25, "film_atoms": 12, "film_atoms_near_the_least": 9, "near_means_within_angstrom": 0.35}, "Cr–Hf": {"least_angstrom": 2.9, "mean_angstrom": 3.07, "film_atoms": 12, "film_atoms_near_the_least": 12, "near_means_within_angstrom": 0.35}}, "in_the_top_angstrom_of_a_cell_of_the_bare_face": "2 O and 1 Hf", "area_angstrom2": 75.9, "film_principal_strains": [0.0434, -0.011], "angle_as_laid_between_film_shortest_in_plane_bond_and_face_shortest_repeat_degrees": 0.0, "k_mesh": [5, 2, 1], "electron_barrier_with_HSE06_edges_eV": 1.84, "ceramic_HSE06_gap_on_its_mesh_eV": 6.14, "barrier_range_over_the_middle_atoms_eV": 0.33, "barrier_definition": "The bulk's HSE06 conduction edge, lined up on the electrostatic potential at the slab's middle atoms, less the slab's r²SCAN+rVV10 Fermi level. The range is the span of those atoms' line-ups. That span is between single sites of a thin, relaxed slab, and isn't the mean's error. In 173 test designs the innermost atoms alone moved the mean by at most about 0.25 eV.", "bulk_HSE06_and_r2SCAN_edges_seconds_on_16_CPUs": 103, "crystals": ["HfO₂ is indexed in Pca21, with a = 5.230 Å, b = 5.018 Å, c = 5.045 Å, as DFT relaxed it. It started from the Materials Project's entry mp-685097, which PET-MAD relaxed first."], "structure_relaxed_by_PET_MAD": {"cell_angstrom": [[0.0, 5.045, 0.0], [-15.054, 0.0, 0.0], [0.0, 0.0, 28.439]], "elements": ["O", "O", "O", "O", "O", "O", "Hf", "Hf", "Hf", "Hf", "Hf", "Hf", "O", "O", "O", "O", "O", "O", "O", "O", "O", "O", "O", "O", "Hf", "Hf", "Hf", "Hf", "Hf", "Hf", "O", "O", "O", "O", "O", "O", "O", "O", "O", "O", "O", "O", "Hf", "Hf", "Hf", "Hf", "Hf", "Hf", "O", "O", "O", "O", "O", "O", "O", "O", "O", "O", "O", "O", "Hf", "Hf", "Hf", "Hf", "Hf", "Hf", "O", "O", "O", "O", "O", "O", "Cr", "Cr", "Cr", "Cr", "Cr", "Cr", "Cr", "Cr", "Cr", "Cr", "Cr", "Cr", "Cr", "Cr", "Cr", "Cr", "Cr", "Cr", "Cr", "Cr", "Cr", "Cr", "Cr", "Cr", "Cr", "Cr", "Cr", "Cr", "Cr", "Cr", "Cr", "Cr", "Cr", "Cr", "Cr", "Cr", "Cr", "Cr", "Cr", "Cr", "Cr", "Cr", "Cr", "Cr", "Cr", "Cr", "Cr", "Cr"], "positions_angstrom": [[-4.989, 1.264, 5.5], [-15.025, 1.264, 5.5], [-10.007, 1.264, 5.5], [-7.564, 3.974, 5.725], [-2.546, 3.974, 5.725], [-12.582, 3.974, 5.725], [-8.83, 2.541, 6.446], [-3.812, 2.541, 6.446], [-13.848, 2.541, 6.446], [-6.225, 0.1, 6.627], [-1.207, 0.1, 6.627], [-11.243, 0.1, 6.627], [-7.291, 1.667, 7.285], [-2.273, 1.667, 7.285], [-12.309, 1.667, 7.285], [-9.915, 3.818, 7.59], [-4.897, 3.818, 7.59], [-14.933, 3.818, 7.59], [-9.905, 1.307, 8.073], [-4.887, 1.307, 8.073], [-14.923, 1.307, 8.073], [-7.247, 4.288, 8.456], [-2.229, 4.288, 8.456], [-12.265, 4.288, 8.456], [-6.222, 2.564, 9.026], [-1.204, 2.564, 9.026], [-11.24, 2.564, 9.026], [-8.882, 0.035, 9.335], [-3.864, 0.035, 9.335], [-13.9, 0.035, 9.335], [-7.889, 1.83, 9.875], [-2.871, 1.83, 9.875], [-12.907, 1.83, 9.875], [-5.222, 3.781, 10.414], [-0.204, 3.781, 10.414], [-10.24, 3.781, 10.414], [-5.222, 1.258, 10.576], [-0.204, 1.258, 10.576], [-10.24, 1.258, 10.576], [-7.88, 4.322, 11.126], [-2.862, 4.325, 11.12], [-12.903, 4.347, 11.145], [-8.898, 2.536, 11.618], [-3.847, 2.532, 11.617], [-13.902, 2.542, 11.62], [-6.203, 0.015, 11.934], [-1.177, 0.012, 11.95], [-11.224, 0.049, 11.949], [-7.264, 1.751, 12.572], [-2.216, 1.758, 12.538], [-12.223, 1.829, 12.537], [-9.903, 3.808, 12.959], [-4.895, 3.768, 12.966], [-14.882, 3.797, 12.991], [-9.877, 1.278, 13.313], [-4.892, 1.245, 13.313], [-14.923, 1.274, 13.277], [-7.203, 4.26, 13.755], [-2.228, 4.22, 13.728], [-12.142, 4.387, 13.823], [-6.251, 2.546, 14.26], [-1.201, 2.55, 14.295], [-11.216, 2.603, 14.296], [-8.885, -0.039, 14.553], [-3.877, -0.07, 14.528], [-13.851, 0.073, 14.544], [-7.567, 1.401, 15.357], [-2.74, 1.527, 15.114], [-12.952, 1.875, 15.035], [-4.804, 3.362, 15.563], [-15.198, 3.923, 15.55], [-9.454, 3.22, 15.407], [-2.634, 1.094, 16.982], [-0.164, 2.759, 17.117], [-5.255, 4.581, 17.066], [-10.34, 1.057, 17.175], [-7.945, 2.743, 16.884], [-12.585, 4.486, 17.25], [-2.679, 3.768, 17.219], [-0.217, 0.266, 17.071], [-5.121, 1.999, 17.079], [-10.258, 3.788, 17.058], [-7.628, 0.386, 17.089], [-12.672, 1.83, 16.907], [-3.966, 2.811, 18.908], [-1.437, 4.499, 18.928], [-6.469, 1.205, 18.896], [-11.458, 2.81, 18.977], [-8.93, 4.533, 18.93], [-13.999, 1.096, 18.929], [-1.433, 1.958, 18.929], [-13.987, 3.609, 18.931], [-3.993, 0.306, 18.949], [-8.935, 2.025, 18.891], [-6.488, 3.678, 18.889], [-11.477, 0.315, 18.994], [-2.698, 1.143, 20.856], [-0.189, 2.825, 20.856], [-5.207, 4.506, 20.856], [-10.225, 1.143, 20.856], [-7.716, 2.825, 20.856], [-12.734, 4.506, 20.856], [-2.698, 3.666, 20.856], [-0.189, 0.302, 20.856], [-5.207, 1.984, 20.856], [-10.224, 3.666, 20.856], [-7.716, 0.302, 20.856], [-12.734, 1.984, 20.856], [-3.952, 2.825, 22.939], [-1.443, 4.506, 22.939], [-6.461, 1.143, 22.939], [-11.479, 2.825, 22.939], [-8.97, 4.506, 22.939], [-13.988, 1.143, 22.939], [-1.443, 1.984, 22.939], [-13.988, 3.666, 22.939], [-3.952, 0.302, 22.939], [-8.97, 1.984, 22.939], [-6.461, 3.666, 22.939], [-11.479, 0.302, 22.939]]}, "structure_relaxed_by_DFT": {"cell_angstrom": [[0.0, 5.045, 0.0], [-15.054, 0.0, 0.0], [0.0, 0.0, 28.439]], "elements": ["O", "O", "O", "O", "O", "O", "Hf", "Hf", "Hf", "Hf", "Hf", "Hf", "O", "O", "O", "O", "O", "O", "O", "O", "O", "O", "O", "O", "Hf", "Hf", "Hf", "Hf", "Hf", "Hf", "O", "O", "O", "O", "O", "O", "O", "O", "O", "O", "O", "O", "Hf", "Hf", "Hf", "Hf", "Hf", "Hf", "O", "O", "O", "O", "O", "O", "O", "O", "O", "O", "O", "O", "Hf", "Hf", "Hf", "Hf", "Hf", "Hf", "O", "O", "O", "O", "O", "O", "Cr", "Cr", "Cr", "Cr", "Cr", "Cr", "Cr", "Cr", "Cr", "Cr", "Cr", "Cr", "Cr", "Cr", "Cr", "Cr", "Cr", "Cr", "Cr", "Cr", "Cr", "Cr", "Cr", "Cr", "Cr", "Cr", "Cr", "Cr", "Cr", "Cr", "Cr", "Cr", "Cr", "Cr", "Cr", "Cr", "Cr", "Cr", "Cr", "Cr", "Cr", "Cr", "Cr", "Cr", "Cr", "Cr", "Cr", "Cr"], "positions_angstrom": [[-4.989, 1.264, 5.5], [-15.025, 1.264, 5.5], [-10.007, 1.264, 5.5], [-7.564, 3.974, 5.725], [-2.546, 3.974, 5.725], [-12.582, 3.974, 5.725], [-8.83, 2.541, 6.446], [-3.812, 2.541, 6.446], [-13.848, 2.541, 6.446], [-6.225, 0.1, 6.627], [-1.207, 0.1, 6.627], [-11.243, 0.1, 6.627], [-7.291, 1.667, 7.285], [-2.273, 1.667, 7.285], [-12.309, 1.667, 7.285], [-9.915, 3.818, 7.59], [-4.897, 3.818, 7.59], [-14.933, 3.818, 7.59], [-9.905, 1.307, 8.073], [-4.887, 1.307, 8.073], [-14.923, 1.307, 8.073], [-7.247, 4.288, 8.456], [-2.229, 4.288, 8.456], [-12.265, 4.288, 8.456], [-6.222, 2.564, 9.026], [-1.204, 2.564, 9.026], [-11.24, 2.564, 9.026], [-8.882, 0.035, 9.335], [-3.864, 0.035, 9.335], [-13.9, 0.035, 9.335], [-7.889, 1.83, 9.875], [-2.871, 1.83, 9.875], [-12.907, 1.83, 9.875], [-5.222, 3.781, 10.414], [-0.204, 3.781, 10.414], [-10.24, 3.781, 10.414], [-5.222, 1.258, 10.576], [-0.204, 1.258, 10.576], [-10.24, 1.258, 10.576], [-7.877, 4.327, 11.102], [-2.867, 4.344, 11.105], [-12.907, 4.36, 11.122], [-8.907, 2.539, 11.644], [-3.839, 2.527, 11.644], [-13.912, 2.541, 11.653], [-6.196, 0.004, 11.948], [-1.182, 0.022, 11.984], [-11.235, 0.056, 11.965], [-7.271, 1.741, 12.554], [-2.195, 1.786, 12.508], [-12.222, 1.841, 12.508], [-9.878, 3.84, 12.935], [-4.879, 3.763, 12.949], [-14.863, 3.817, 12.983], [-9.881, 1.306, 13.312], [-4.886, 1.23, 13.298], [-14.933, 1.29, 13.292], [-7.193, 4.251, 13.731], [-2.218, 4.238, 13.714], [-12.139, 4.387, 13.784], [-6.227, 2.53, 14.242], [-1.195, 2.593, 14.344], [-11.208, 2.632, 14.327], [-8.845, -0.001, 14.519], [-3.849, -0.066, 14.55], [-13.814, 0.095, 14.53], [-7.605, 1.489, 15.361], [-2.756, 1.557, 15.066], [-12.931, 1.876, 15.007], [-4.888, 3.41, 15.528], [-15.136, 3.948, 15.551], [-9.496, 3.323, 15.388], [-2.592, 1.14, 16.979], [-0.099, 2.744, 17.146], [-5.233, 4.578, 17.104], [-10.277, 1.171, 17.186], [-7.932, 2.897, 16.902], [-12.692, 4.45, 17.264], [-2.64, 3.715, 17.24], [-0.209, 0.266, 17.099], [-5.082, 2.006, 17.103], [-10.303, 3.816, 17.087], [-7.612, 0.394, 17.112], [-12.7, 1.881, 16.927], [-3.934, 2.844, 19.205], [-1.424, 4.518, 19.211], [-6.442, 1.196, 19.172], [-11.464, 2.826, 19.225], [-8.946, 4.532, 19.173], [-13.984, 1.128, 19.204], [-1.409, 1.974, 19.198], [-13.972, 3.638, 19.216], [-3.948, 0.335, 19.19], [-8.963, 2.024, 19.185], [-6.465, 3.697, 19.153], [-11.478, 0.321, 19.231], [-2.685, 1.155, 21.28], [-0.176, 2.837, 21.28], [-5.194, 4.518, 21.28], [-10.212, 1.155, 21.28], [-7.703, 2.837, 21.28], [-12.721, 4.518, 21.28], [-2.685, 3.678, 21.28], [-0.176, 0.314, 21.28], [-5.194, 1.996, 21.28], [-10.212, 3.678, 21.28], [-7.703, 0.314, 21.28], [-12.721, 1.996, 21.28], [-3.939, 2.837, 23.362], [-1.43, 4.518, 23.362], [-6.448, 1.155, 23.362], [-11.466, 2.837, 23.362], [-8.957, 4.518, 23.362], [-13.975, 1.155, 23.362], [-1.43, 1.996, 23.362], [-13.975, 3.678, 23.362], [-3.939, 0.314, 23.362], [-8.957, 1.996, 23.362], [-6.448, 3.678, 23.362], [-11.466, 0.314, 23.362]]}, "run_times": ["search of a film's placings with PET-MAD (120 atoms): 70 s on 16 vCPUs (Intel Xeon).", "r²SCAN+rVV10 relaxation of a slab in our DFT code (120 atoms): 974 s on 60 vCPUs (Intel Xeon).", "r²SCAN+rVV10 relaxation of a slab in our DFT code, 6 runs (48 to 72 atoms): 112 to 287 s each on 16 vCPUs (AMD EPYC, Intel Xeon).", "r²SCAN+rVV10 levels of a slab in our DFT code (120 atoms): 211 s on 60 vCPUs (AMD EPYC)."]}